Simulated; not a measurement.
{"formula": "TiN", "space_group": "R3m", "property": "Bader charges", "method": {"name": "r²SCAN, with Bader's analysis of the density", "program": "our DFT code", "known_error": "In our tests on over 100 crystals, our DFT code's and VASP's mean charges of an element differed by 0.01 e in the median, and by about 0.3 e at most, in perchlorates, where our DFT code's match a calculation with all the electrons."}, "notes": ["Sites are numbered by element in the order of the structure's list, and are given only where an element's atoms differ by 0.05 e or more.", "A Bader charge is not an oxidation state: in a salt it's usually smaller, and in an alloy it also counts how the atoms share the space.", "Our own script averages the atoms' charges, and gives any maximum of the density on a bond between two like atoms of a non-metal or metalloid to those atoms.", "Electrons between the atoms, as in an electride, count as an atom's unless the density has a maximum there."], "caution": "The crystal's structure or ground state is in some doubt; see the notes after the results.", "values": {"mean_charges_e": {"Ti": 1.76, "N": -1.76}, "charges_of_unlike_sites_e": {"Ti1": 1.88, "Ti2": 1.64, "N1": -1.69, "N2": -1.82}, "mean_basin_volumes_Å3": {"Ti": 8.1, "N": 11.1}}, "structure": {"cell": {"a": 2.945, "c": 15.333}, "sites": [["Ti", "3a", 0, 0, 0], ["Ti", "3a", 0, 0, 0.1763], ["N", "3a", 0, 0, 0.419], ["N", "3a", 0, 0, 0.5917]], "relaxed_in": "r²SCAN", "starting_structure": "a calculated one from the Alexandria database"}, "ground_state": {"method": "r²SCAN", "program": "our DFT code", "energy_above_hull_meV_per_atom": 105, "magnetic_order": "none"}, "notes_on_the_results": {"notes": ["The remaining notes are on the crystal's structure and ground state.", "The crystal lies 105 meV per atom above another structure of this formula, a measured one (COD 1100036) in space group Fm-3m.", "The ground state's bands, in r²SCAN, touch or overlap only slightly, and that functional can close a real gap."]}, "run_times": {"this_property": ["Our DFT code, r²SCAN single point with Bader charges (4 atoms, 6,250 k-points): 24 s on 4 vCPUs (AMD EPYC)."]}}